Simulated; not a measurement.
{"formula": "C8H7KO2S", "space_group": "P2_1/c", "property": "Bader charges", "method": {"name": "r²SCAN+rVV10, with Bader's analysis of the density", "program": "our DFT code", "known_error": "In our tests on over 100 crystals, our DFT code's and VASP's mean charges of an element differed by 0.01 e in the median, and by about 0.3 e at most, in perchlorates, where our DFT code's match a calculation with all the electrons."}, "notes": ["Sites are numbered by element in the order of the structure's list, and are given only where an element's atoms differ by 0.05 e or more.", "A Bader charge is not an oxidation state: in a salt it's usually smaller, and in an alloy it also counts how the atoms share the space.", "Our own script averages the atoms' charges, and gives any maximum of the density on a bond between two like atoms of a non-metal or metalloid to those atoms.", "The remaining notes are on the crystal's structure and ground state.", "The gap in r²SCAN+rVV10 is typically 20 to 30% too narrow, by our tests."], "structure": {"cell": {"a": 14.976, "b": 6.944, "c": 8.187, "beta": 99.66}, "sites": [["K", "4e", 0.0609, 0.1117, 0.3023], ["H", "4e", 0.2411, 0.1126, 0.1519], ["H", "4e", 0.2604, 0.6414, 0.42], ["H", "4e", 0.3334, 0.5395, 0.7331], ["H", "4e", 0.3361, 0.2119, 0.2863], ["H", "4e", 0.4288, 0.6117, 0.4808], ["H", "4e", 0.4285, 0.0721, 0.4807], ["H", "4e", 0.5116, 0.504, 0.2582], ["C", "4e", 0.1495, 0.5791, 0.1306], ["C", "4e", 0.2508, 0.5606, 0.1667], ["C", "4e", 0.2933, 0.0852, 0.2587], ["C", "4e", 0.2983, 0.5967, 0.3246], ["C", "4e", 0.2979, 0.0017, 0.5421], ["C", "4e", 0.3923, 0.5782, 0.3583], ["C", "4e", 0.3918, 0.0221, 0.5756], ["C", "4e", 0.4385, 0.5195, 0.2335], ["O", "4e", 0.1034, 0.0613, 0.6615], ["O", "4e", 0.2465, 0.0426, 0.3929], ["S", "4e", 0.1057, 0.7093, 0.5422]], "relaxed_in": "r²SCAN+rVV10", "starting_structure": "a measured one from the Crystallography Open Database"}, "values": {"mean_charges_e": {"K": 0.87, "H": 0.05, "C": 0.19, "O": -1.21, "S": -0.35}, "charges_of_unlike_sites_e": {"H1": 0.06, "H2": 0.09, "H3": 0.04, "H4": 0.05, "H5": 0.04, "H6": 0.06, "H7": 0.04, "C1": 0.77, "C2": -0.02, "C3": 0.44, "C4": -0.03, "C5": 0.52, "C6": -0.05, "C7": -0.03, "C8": -0.05, "O1": -1.25, "O2": -1.17}, "mean_basin_volumes_Å3": {"K": 20.3, "H": 6.3, "C": 9.9, "O": 15.7, "S": 32.4}}, "ground_state": {"method": "r²SCAN+rVV10", "program": "our DFT code", "energy_above_hull_meV_per_atom": 198, "magnetic_order": "none"}, "notes_on_the_results": {"notes": ["The remaining notes are on the crystal's structure and ground state.", "Its volume ends 6% smaller than in the measured structure from which it began. The calculation leaves out thermal and zero-point expansion."]}, "run_times": {"this_property": ["Our DFT code, r²SCAN+rVV10 single point with Bader charges (76 atoms, 48 k-points): 37 s on 16 vCPUs (AMD EPYC)."]}}